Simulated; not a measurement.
{"formula": "LiSc5S8", "space_group": "F-43m", "property": "orbital make-up of the electronic states", "method": {"name": "r²SCAN, with Löwdin's projections of the states", "program": "our DFT code", "known_error": "In our tests on 61 crystals, our DFT code and VASP agreed within 0.05 eV on a centre and 1 point on a share nine times in ten, but another choice of orbitals often changes a share by 10 to 60% of itself, and typically moves a centre by 0.1 eV, or by 0.3 for an early metal's d and 0.7 for a metal's p."}, "notes": ["Our DFT code projects the states on free atoms' orbitals, made orthogonal by Löwdin's method, and our own script averages over energy, so counts and shares are approximate.", "A shell's centre is the mean energy of the middle 80% of its filled states, over all its element's atoms, and its marks are the means around their 10% and 90% points. Its count includes its share of the bonds, so a formally empty shell has one too.", "Energies are from the valence-band top, and states are counted down to −17 eV. A shell may have gaps between its marks, so its centre is a mean and needn't be a level. Weight in a distant band can pull a mark far out, and the centre too.", "The shares of the highest filled and the lowest empty state are means over any states that are degenerate with them. Those within 0.3 eV can differ, since a flatter band nearby can outweigh that state.", "The rest of the states lies in shells that aren't named, such as most elements' outer s, or in no orbital, as between the atoms. Most metals' empty p shells aren't projected on, so their neighbours' counts and shares take in part of that weight.", "The d shell of Sc is wide enough to take in part of the neighbours' states, so its weight in the filled states can be too high.", "The remaining notes are on the crystal's structure and ground state.", "The gap in r²SCAN is typically 20 to 30% too narrow, by our tests."], "values": {"filled_shells": {"Sc 3d": {"electrons_per_atom": 1.6, "centre_eV": null, "lower_mark_eV": null, "upper_mark_eV": -0.9}, "S 3p": {"electrons_per_atom": 4.9, "centre_eV": -1.76, "lower_mark_eV": -3.1, "upper_mark_eV": -0.5}}, "shares_within_0.3_eV_of_the_valence_band_top_percent": {"S 3p": 89, "Sc 3d": 9, "the rest": 2}, "shares_within_0.3_eV_of_the_conduction_band_bottom_percent": {"Sc 3d": 90, "S 3p": 5, "the rest": 5}, "shares_of_the_highest_filled_state_percent": {"S 3p": 90, "Sc 3d": 8, "the rest": 2}, "shares_of_the_lowest_empty_state_percent": {"Sc 3d": 92, "S 3p": 3, "the rest": 5}}, "structure": {"cell": {"a": 10.677}, "sites": [["Li", "4a", 0, 0, 0], ["Sc", "4c", 0.25, 0.25, 0.25], ["Sc", "16e", 0.6303, 0.6303, 0.6303], ["S", "16e", 0.3829, 0.3829, 0.3829], ["S", "16e", 0.8676, 0.8676, 0.8676]], "relaxed_in": "r²SCAN", "starting_structure": "a calculated one from the Alexandria database"}, "ground_state": {"method": "r²SCAN", "program": "our DFT code", "energy_above_hull_meV_per_atom": 46, "magnetic_order": "none"}, "notes_on_the_results": {"notes": ["Part of Sc 3d lies far down, among the s bands, which pull its lower mark down to −8.6 eV, and can pull its centre too, which comes out at −2.29 eV, so neither is given as a value."]}, "run_times": {"this_property": ["Our DFT code, r²SCAN single point with density of states (14 atoms, 4×4×4 k-mesh, 9×9×9 k-mesh for the density of states): 19 s on 16 vCPUs (Intel Xeon)."]}}